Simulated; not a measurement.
{"fragment": "Hf(HI)(NH)I2", "formula": "HfH2NI3", "face": "HfN(100)", "about": "Part of a network of reactions for the thermal atomic layer deposition of HfN on itself. The slab was cut from the crystal at rev-vdW-DF2's lattice (a = 4.529 Å), and is 6.9 Å thick, with its lowest 50% of atoms held and Hf and N outermost. In rev-vdW-DF2 it had the lowest surface energy of 6 endings with the film's own formula, of 6 low-index faces that aren't polar, each in its smallest cell. In rev-vdW-DF2's tests of this slab with Cl, CO and an adatom, a finer k-mesh than the energies' moved an energy of adsorption by up to 0.02 eV (1.1%), a wider cell (where the site was the same) by 0.01 eV (0.6%), and more held layers by 0.07 eV (3.0%), where the percentages are of those energies' mean size. Its low work function can bring the program's warning of density in the vacuum, but 7.5 Å more vacuum moved the energies of NH₃, NH₂ and Br by at most 0.001 eV (0.1% of their binding). Vibrations are taken on a rigid slab, so by the reduced mass the stretch of a bond to one of its N, other than H's, can be a quarter or more too low.", "method": "Plane-wave PAW DFT. rev-vdW-DF2 made the structures and vibrations, from starts that learned potentials proposed, and r²SCAN+rVV10, optB88-vdW and RPBE are single points on those structures. optB88-vdW is close kin to rev-vdW-DF2, so their agreement shows little, and RPBE has no dispersion, so it binds large fragments too weakly. A star marks what is adsorbed. Each fragment is alone in its cell on a clean face, where a film that grows is crowded and rough. Energies are electronic, with no zero-point energy unless they say so. The slab is Hf40N40, with its lowest 40 atoms held, in a cell of 1.03 nm² by 25 Å, with a dipole correction. Its k-mesh is 2×2 shifted for structures and 3×3 for energies, which are extrapolated from a Gaussian smearing of 0.2 eV. Each energy had a search for lower electronic states. rev-vdW-DF2's also tested for a magnet, and the other methods have spin only where it found one. Free molecules and solids were relaxed in rev-vdW-DF2 too, in cells and meshes of their own, and each method has one cutoff for them and the slab. Atoms count as bonded within 1.22 times the sum of their covalent radii plus 0.1 Å, and hollows of different stacking aren't told apart. Wavenumbers are with the slab held still, so by the reduced mass the stretch of a bond to one of its atoms is too low, by up to about half where that atom is much the lighter.", "search": "The learned potential PET-MAD relaxed 112 starts, which were made by docking it at random sites. It then tried 96 changes to the lowest. Another learned potential relaxed 144 more starts. DFT relaxed 5 of the proposed structures.", "known_errors": ["Against 9 binding energies of H, O and small molecules on Ru, Rh and Ir, derived from measurements, the mean absolute error was 0.33 eV (29% of the mean size) in rev-vdW-DF2, 0.49 (43%) in r²SCAN+rVV10, 0.33 (29%) in optB88-vdW and 0.29 (25%) in RPBE. In rev-vdW-DF2, all of them were too strong. RPBE's error is mostly that of NH₃ and two alkanes, which it binds too weakly or not at all. In rev-vdW-DF2, 7 differences between them of over 0.2 eV (0.61 on average) were 25% off, and 100% had the right sign. So rev-vdW-DF2 missed our pass mark (0.2 eV and 25%, with differences under 50% off and 85% right in sign). Trends between faces are barely tested. No measured case had a halogen, a precursor or a large ligand, or was on Mo or a compound.", "In all 26 whole reactions that were checked against tabulated enthalpies (of metal halides, carbonyls and RuO₄), all four methods put the way from the gaseous precursor to the film too far uphill, by a mean 1.6 to 1.9 eV a molecule (47% to 57% of the mean size). Their spread doesn't show this error, and how it's shared among the steps is unknown.", "A random 75 early fragments were searched again, about three times as hard and from another seed. In rev-vdW-DF2 that found a state over 0.1 eV lower (3% of a mean formation energy) in 6 of them, by at most 0.8 eV. The larger ones among them had had about 50 to 65 starts on PET-MAD, where later ones have 112."], "first_starts_that_became_something_else_on_PET-MAD": {"Hf(NH)I3* + H*": 73, "Hf(NH2)I3*": 10, "HfH(NH)I2* + I*": 4, "HfH(NH)I3*": 4, "others": 3}, "formation_energy_eV": {"reaction": "Hf(solid) + 3 HI(g) + NH3(g) → Hf(HI)(NH)I2* + 2 H2(g)", "rev-vdW-DF2": -6.75, "r²SCAN+rVV10": -7.59, "optB88-vdW": -7.21, "RPBE": -4.91, "range": "2.68 eV, 41% of their mean size (0.84 eV without RPBE)", "signs": "agree"}, "in_rev-vdW-DF2": {"bonded": "Hf to 4 Hf and 1 N; I to 1 Hf (×3); N to 1 Hf", "bonds_to_the_slab_Å": {"Hf1–N(s)": [2.15], "Hf1–Hf(s)": [3.08, 3.14, 3.33, 3.4], "I2–Hf(s)": [3.37], "I4–Hf(s)": [2.97], "I5–Hf(s)": [2.98], "N6–Hf(s)": [2.1]}, "own_bonds_Å": {"Hf1–I2": 2.87, "I2–H3": 1.86, "Hf1–I4": 2.96, "Hf1–I5": 3.02, "Hf1–N6": 1.98, "N6–H7": 1.02}, "bader_charge_e": -1.01, "bader_charges_e": {"Hf1": 1.75, "I2": -0.26, "H3": -0.19, "I4": -0.6, "I5": -0.64, "N6": -1.43, "H7": 0.36}, "work_function_eV": {"clean": 2.87, "with_it": 4.04}, "d_band_centre_of_the_bonded_atoms_when_clean_eV": 1.44, "largest_move_of_a_slab_atom_Å": 0.25, "wavenumbers_cm-1": "25 36 41 49 63 72 82 93 106 117 137 158 194 251 374 441 457 600 630 1101 3426", "poses_and_their_eV_above_it_on_the_structures_mesh": [["Hf to 4 Hf and 1 N; I to 1 Hf (×3); N to 1 Hf", 0.0], ["Hf to 4 Hf and 1 N; I to 1 Hf (×2); N to 1 Hf", 0.41]], "structure_Å": "Hf1 0.00 0.00 2.24; I2 1.14 2.41 3.29; H3 1.04 2.67 5.13; I4 -1.14 -2.64 2.91; I5 2.62 -1.33 2.91; N6 -1.83 0.76 2.19; H7 -2.53 0.99 2.90; Hf(s) 1.09 1.86 -0.04; Hf(s) 2.11 -1.25 -0.02; Hf(s) -2.05 0.82 0.10; Hf(s) -1.00 -2.32 -0.04; N(s) 0.01 -0.22 0.09"}, "run_times": ["a search for a fragment's poses with the learned potential PET-MAD (87 atoms): 604 s on 16 vCPUs (AMD EPYC).", "relaxations with a learned potential, and not DFT (87 atoms): 35 s on one shared H100.", "rev-vdW-DF2 relaxation of a slab, 6 runs (80 to 87 atoms): 41 to 1,074 s each on 16 vCPUs (AMD EPYC, Intel Xeon).", "rev-vdW-DF2 single point on a slab, with a search for lower electronic states, 3 runs (80 to 87 atoms): 50 to 641 s each on 16 vCPUs (AMD EPYC, Intel Xeon).", "r²SCAN+rVV10 single point on a slab, with a search for lower electronic states, 2 runs (80 to 87 atoms): 185 to 187 s each on 16 vCPUs (AMD EPYC).", "optB88-vdW single point on a slab, with a search for lower electronic states, 2 runs (80 to 87 atoms): 68 to 355 s each on 16 vCPUs (AMD EPYC, Intel Xeon).", "RPBE single point on a slab, with a search for lower electronic states, 2 runs (80 to 87 atoms): 60 to 71 s each on 16 vCPUs (AMD EPYC).", "rev-vdW-DF2 force constants of an adsorbate by finite differences in the DFT code, 2 runs (87 atoms): 410 to 710 s each on 16 vCPUs (AMD EPYC)."]}